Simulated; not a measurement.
{"formula": "Ba6Pt2Ag", "space_group": "R3", "property": "orbital make-up of the electronic states", "method": {"name": "r²SCAN, with Löwdin's projections of the states", "program": "our DFT code", "known_error": "In our tests on 61 crystals, our DFT code and VASP agreed within 0.05 eV on a centre and 1 point on a share nine times in ten, but another choice of orbitals often changes a share by 10 to 60% of itself, and typically moves a centre by 0.1 eV, or by 0.3 for an early metal's d and 0.7 for a metal's p."}, "notes": ["Our DFT code projects the states on free atoms' orbitals, made orthogonal by Löwdin's method, and our own script averages over energy, so counts and shares are approximate.", "A shell's centre is the mean energy of the middle 80% of its filled states, over all its element's atoms, and its marks are the means around their 10% and 90% points. Its count includes its share of the bonds, so a formally empty shell has one too.", "Energies are from the Fermi level, and states are counted down to −12 eV, or −17 for Ba 5p. A shell may have gaps between its marks, so its centre is a mean and needn't be a level. Weight in a distant band can pull a mark far out, and the centre too.", "Densities of states are of both spins, and are converged to about 5%, except beside narrow peaks and in dips. Those at the Fermi level are averaged over about 0.1 eV, so beside a steep edge they take in its tail.", "The rest of the states lies in shells that aren't named, such as most elements' outer s, or in no orbital, as between the atoms. Most metals' empty p shells aren't projected on, so their neighbours' counts and shares take in part of that weight.", "The empty d shell of Ba is projected on for the shares, and not for the counts.", "The d shell of Ba is wide enough to take in part of the neighbours' states, so its weight at the Fermi level can be too high.", "These states are calculated without spin–orbit coupling, which would split Ba 5p and Pt 5d."], "values": {"filled_shells": {"Ba 5p": {"electrons_per_atom": 6.0, "centre_eV": -14.32, "lower_mark_eV": -14.5, "upper_mark_eV": -14.2}, "Pt 5d": {"electrons_per_atom": 9.5, "centre_eV": -2.93, "lower_mark_eV": -3.2, "upper_mark_eV": -2.7}, "Ag 4d": {"electrons_per_atom": 9.9, "centre_eV": -5.06, "lower_mark_eV": -5.1, "upper_mark_eV": -5.0}}, "states_at_the_fermi_level_per_eV_per_atom": 0.84, "mean_states_per_eV_per_atom_in_ranges_from_the_fermi_level": {"−1.5 to 0 eV": 0.52, "−0.3 to 0 eV": 0.72, "0 to 0.3 eV": 0.53, "0 to 1.5 eV": 1.3}, "shares_at_the_fermi_level_percent": {"Ba 5d": 67, "Pt 5d": 2, "the rest": 31}, "states_at_the_fermi_level_per_eV_per_atom_of_its_element": {"Ba 5d": 0.84, "Pt 5d": 0.071, "Ag 4d": 0.016}}, "structure": {"cell": {"a": 8.02, "c": 22.714}, "sites": [["Ba", "9b", -0.0004, 0.3472, 0], ["Ba", "9b", 0.002, 0.7008, 0.4984], ["Pt", "3a", 0, 0, 0.4093], ["Pt", "3a", 0, 0, 0.5885], ["Ag", "3a", 0, 0, 0.0847]], "relaxed_in": "r²SCAN", "starting_structure": "a calculated one from the Alexandria database"}, "ground_state": {"method": "r²SCAN", "program": "our DFT code", "energy_above_hull_meV_per_atom": 44, "magnetic_order": "none"}, "notes_on_the_results": {"notes": ["Within 1.5 eV of the Fermi level the density of states, per eV and atom and averaged over about 0.1 eV, is highest (2.31) at +1.00 eV. Unaveraged, it is under 0.002, as in a gap or a very light band, from about −2.22 to −1.12 eV."]}, "run_times": {"this_property": ["Our DFT code, r²SCAN single point with density of states, 2 runs (9 atoms, 6×6×6 k-mesh, 10×10×10 k-mesh for the density of states): 63 to 89 s each on 16 vCPUs (AMD EPYC).", "Of these, the runs added for the analysis of the shells (methods run: r²SCAN) used 17 vCPU-minutes.", "Of these, the runs added for the analysis of the Fermi level (methods run: r²SCAN) used 24 vCPU-minutes.", "A calculation may also rest on runs that weren't added for it."]}}